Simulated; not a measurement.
{"formula": "AcSF", "space_group": "P4/nmm", "property": "point defect", "of": {"defect": "N on S's site"}, "method": {"name": "DD-RSH-CAM supercell at one k-point, with the atoms held where r²SCAN left them after a search in PBEsol, and corrected for its size", "program": "VASP 6.6.1, with our DFT code for the band gap and the permittivities, and pydefect 0.10.1 for the correction", "known_error": "Four deep acceptors' levels were 0.4 to 1.2 eV deeper than measured."}, "notes": ["Charges from +3 to −1 were calculated, in a supercell of 48 atoms whose images lie 11.0 Å apart. There, at one mean-value k-point, away from Γ, VASP relaxed 17 defect structures with PBEsol, and then, with r²SCAN, the best at each charge that the defect held. A relaxation stops, often at its first step in the second functional, once it is predicted to gain under 4 meV more in the first or 8 meV in the second, and that gain is counted. One that runs out of steps may have up to 50 meV left. The size correction (after Kumagai and Oba) uses a static permittivity of 15.4 to 15.9 by axis.", "Only the nearest neighbours are listed, so longer bonds may be left out.", "The remaining notes are on the crystal's structure and ground state.", "The gap in r²SCAN is typically 20 to 30% too narrow, by our tests."], "caution": "Some of these results are doubtful; see the notes after them.", "structure": {"origin_choice": 2, "cell": {"a": 4.218, "c": 7.1}, "sites": [["Ac", "2c", 0.25, 0.25, 0.2299], ["S", "2c", 0.25, 0.25, 0.6566], ["F", "2a", 0.75, 0.25, 0]], "relaxed_in": "r²SCAN", "starting_structure": "a guess, made by putting other elements into another crystal's structure, and relaxing or resizing it with learned potentials"}, "values": {"host_band_gap_eV": 3.58, "stable_charges": [3, 2, 1, 0, -1], "transition_levels": [{"charges": "+3/+2", "above_valence_band_eV": 0.43, "below_conduction_band_eV": 3.15}, {"charges": "+2/+1", "above_valence_band_eV": 2.03, "below_conduction_band_eV": 1.55}, {"charges": "+1/0", "above_valence_band_eV": 2.08, "below_conduction_band_eV": 1.5}, {"charges": "0/-1", "above_valence_band_eV": 2.13, "below_conduction_band_eV": 1.45}]}, "ground_state": {"method": "r²SCAN", "program": "our DFT code", "energy_above_hull_meV_per_atom": 0, "magnetic_order": "none"}, "notes_on_the_results": {"notes": ["VASP then ran DD-RSH-CAM on five of the defect's structures and on the perfect cell, with the atoms held. Those are the states that were stable in r²SCAN or might become so, and the hybrid hasn't tested any other charge. The valence-band top is the perfect cell's highest level, moved by r²SCAN's step from its k-point to the true top, and the gap of 3.6 eV is DD-RSH-CAM's by our DFT code. These values leave out spin–orbit coupling, which narrows the ground state's gap by 0.07 eV. DD-RSH-CAM's share of exact exchange falls from 100% at short range to 22% at long range, which is the inverse of the crystal's electronic permittivity, and is half way between at 0.4 Å.", "As the Fermi level rises through the gap, the defect's charge goes from +3 to +2, then +1, then 0, then −1. (+3/+2) lies 0.43 eV above the valence-band top and 3.15 eV below the conduction-band bottom. (+2/+1) lies 2.03 eV above the valence-band top and 1.55 eV below the conduction-band bottom. (+1/0) lies 2.08 eV above the valence-band top and 1.50 eV below the conduction-band bottom. (0/−1) lies 2.13 eV above the valence-band top and 1.45 eV below the conduction-band bottom.", "Counting from the valence-band top, the study from r²SCAN's energies, in HSE06's gap of 2.9 eV, has (+3/+2) at 0.11 eV; (+2/0) at 1.46 eV; (0/−1) at 1.60 eV. That puts (+3/+2) 2.80 eV, (+2/0) 1.46 eV and (0/−1) 1.32 eV below HSE06's conduction-band bottom.", "At a charge of −1, it has 3 Ac at 2.44 to 2.60 Å and 3 F at 3.11 to 3.29 Å, where S had 5 Ac at 3.03 to 3.09 Å and 4 F at 3.22 Å (of which 2 Ac are now 3.38 Å away and 1 F is now 3.48 Å away), and lies 0.4 Å off the site. At a charge of 0, with one unpaired electron and 88% of the atoms' spin on one N, it has 5 Ac at 2.73 to 3.31 Å and 4 F at 3.09 to 3.30 Å, where S had 5 Ac at 3.03 to 3.09 Å and 4 F at 3.22 Å, and lies 0.3 Å off the site. At a charge of +1, it has 1 S at 1.77 Å, 3 Ac at 2.57 to 2.74 Å and 1 F at 3.27 Å, where S had 5 Ac at 3.03 to 3.09 Å and 4 F at 3.22 Å (of which 2 Ac are now 3.95 to 4.51 Å away and 3 F are now 3.57 to 4.37 Å away), and lies 1.4 Å off the site. At a charge of +2, with one unpaired electron and 81% of the atoms' spin on one N, it has 1 S at 1.69 Å and 2 Ac at 2.61 to 2.64 Å, where S had 5 Ac at 3.03 to 3.09 Å and 4 F at 3.22 Å (of which 3 Ac are now 3.77 to 4.76 Å away and 4 F are now 3.55 to 4.46 Å away), and lies 1.6 Å off the site. At a charge of +3, it has 1 S at 1.60 Å, 2 Ac at 2.64 to 2.74 Å and 1 F at 3.39 Å, where S had 5 Ac at 3.03 to 3.09 Å and 4 F at 3.22 Å (of which 3 Ac are now 3.57 to 4.56 Å away and 3 F are now 3.55 to 4.30 Å away), and lies 1.4 Å off the site, and one S atom has moved 1.2 Å towards the defect's site, and two S have formed a bond of 2.39 Å.", "At a charge of +3, DD-RSH-CAM leaves a force of 1.2 eV/Å, net of any in the perfect cell, on an atom, so that state might gain up to some tenths of an eV by relaxing.", "The charges +1 and 0 are stable by 0.03 eV at most, which is within this method's error, so they may not all be stable. In the study in r²SCAN, the last hole at a charge of +3 is bound hardly more deeply, if at all, than one that traps itself in the perfect crystal, which gains 0.34 eV with its self-interaction avoided. So it may belong or pass to the host, and that charge may not be stable. In our tests on seven alkali halides, DD-RSH-CAM's gap was within 0.45 eV of the measured one in five, and 0.8 and 1.3 eV too wide in the two fluorides. So this gap may be too wide, and levels may lie nearer one edge or both than is given."]}, "run_times": {"this_property": ["Our DFT code, r²SCAN DFPT permittivity and Born charges with their ground state (6 atoms, 128 k-points, 128-point k-mesh for the field's response in a reduced basis, 864-point k-mesh for the sum of the electric susceptibility): 3.6 min on 4 vCPUs (Intel Xeon).", "Our DFT code, RPA@r²SCAN dielectric matrix at one q-point with its ground state (6 atoms, 4 k-points, 1,134 empty bands, 150 eV screening cutoff): 17 s on 16 vCPUs (Intel Xeon).", "Our DFT code, DD-RSH-CAM single point (6 atoms, 64 k-points): 13 s on 16 vCPUs (AMD EPYC).", "Our DFT code, DD-RSH-CAM's screened stand-in single point with band energies (6 atoms, 64 k-points, bands at 1 k-point): 58 s on 16 vCPUs (Intel Xeon).", "Our DFT code, r²SCAN single point (6 atoms, 64 k-points): 4 s on 4 vCPUs (Intel Xeon).", "Our DFT code, HSE06 single point with band energies (6 atoms, 64 k-points, bands at 1 k-point): 24 s on 16 vCPUs (AMD EPYC).", "Our DFT code, r²SCAN single point with band energies (6 atoms, 144 k-points, bands at 4 k-points): 7 s on 4 vCPUs (Intel Xeon).", "Our DFT code, r²SCAN DFPT Γ-point phonons, permittivity and Born charges with their ground state (6 atoms, 128 k-points, 128-point k-mesh for the field's response in a reduced basis, 864-point k-mesh for the sum of the electric susceptibility): 65 s on 16 vCPUs (Intel Xeon).", "pydefect, finite-size charge corrections, 21 runs: 2 to 3 s each on 4 vCPUs, summing to 51 s.", "Its runs, timed or not, include those on the perfect crystal, and the semilocal search for the defect's structures."]}}